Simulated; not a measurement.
{"formula": "GeAs3", "space_group": "R-3m", "property": "band gap", "method": {"name": "HSE06, without phonons or spin–orbit coupling", "program": "dft", "known_error": "In our tests HSE06 closed several narrow gaps, of up to 0.3 eV, and an optical one of 0.75 eV. A zero can also be false where the real crystal has a lower symmetry."}, "values": {"band_gap_eV": 0.0}, "structure": {"cell": {"a": 7.462, "c": 10.632}, "sites": [["Ge", "6c", 0, 0, 0.2323], ["As", "18h", 0.1642, 0.8358, 0.5576]], "relaxed_in": "r²SCAN+rVV10", "starting_structure": "a calculated one from the Alexandria database"}, "ground_state": {"method": "r²SCAN+rVV10", "program": "dft", "energy_above_hull_meV_per_atom": 72, "band_gap_eV": 0.0, "magnetic_order": "none"}, "run_times": {"this_property": ["HSE06 single point with band energies (8 atoms, 108 k-points, bands at 6 k-points): 35 s on 16 vCPUs (AMD EPYC)."]}}